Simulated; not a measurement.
{"material": "amorphous SiO₂/largely crystalline HfO₂ with an oxide layer of 75% La and 25% Lu", "family": "dipole layers between amorphous silica and largely crystalline hafnia", "design": {"dopant": "Lu", "codopant": "La", "share": 75}, "added_cations_1e14_per_cm2": {"La": 5.44, "Lu": 1.81}, "method": "Learned potentials made this structure. NEP89 quenched the two films, and PET-MAD relaxed them, and then, with every mass set to 25 u, melted the middle of the stack at 5000 K, held it at 3200 K for 4.5 ps, cooled it to 1400 K in 9 ps and then to 100 K, and relaxed it. r²SCAN at 500 eV (PAW, Γ point, dipole correction) then relaxed it for up to 12 steps, towards 0.12 eV/Å. Atoms tagged 0 stayed where the potentials put them, and those tagged 2 moved as one body. The undoped stacks' and crystalline oxides' values were calculated beforehand in the DFT code, with the same PAW files. A threshold shift is the vacuum step of a blank, which is the same stack with a layer of HfO₂, less this stack's.", "check_against_measurements": "This method missed its check: for six elements, differences between mean shifts were 0.32 V off, where 0.25 was allowed and predicting no change gives 0.44. That supports a large change's direction, and not its size. The other quantities are unchecked. No measured shift was compared for Lu.", "limits": "There is no silicon channel, gate metal or fixed charge, and the layer was put at the interface by hand. The potentials have no explicit long-range electrostatics. PET-MAD's energies favour large dipoles more than r²SCAN's do, so it probably exaggerates differences between layers. The slab's free faces can set its gap. The melt's height is fixed by an assumed volume for each oxide, which the added thickness mostly repeats.", "note": "This is one small glass. Its step scatters from glass to glass by 0.6 to 1.2 V, depending on the layer, so only the mean of many is a prediction. A state's shares are as the DFT code divides it among the atoms, and another division would give other shares.", "zero_of_the_shifts": "The blank only adds HfO₂ to HfO₂, which should shift nothing, yet its vacuum step lies 0.26 ± 0.05 V from that of the stack with no layer, for an unknown cause. So the zero of these shifts is unsure by about that much, and those from the blank were mostly more negative than the measured ones.", "threshold_shift_of_all_cells_V": {"mean": -0.518, "standard_error": 0.065, "cells": 128, "mean_from_the_stack_with_no_layer": -0.254}, "r2SCAN": {"vacuum_step_hafnia_less_silica_eV": -1.519, "slab_gap_eV": 4.154, "highest_filled_state_shares": {"Si": 0.01, "O": 0.92, "Hf": 0.0, "La": 0.06, "Lu": 0.0}, "lowest_empty_state_shares": {"Si": 0.0, "O": 0.39, "Hf": 0.6, "La": 0.01, "Lu": 0.0}, "threshold_shift_V": -0.573, "largest_force_left_eV_per_angstrom": 0.081, "dopants": {"La": {"effective_coordination_number": 4.78, "oxygen_bond_angstrom": 2.39, "share_of_its_oxygens_on_Si": 0.32, "share_of_its_oxygens_on_Hf": 0.72}, "Lu": {"effective_coordination_number": 5.03, "oxygen_bond_angstrom": 2.199, "share_of_its_oxygens_on_Si": 0.27, "share_of_its_oxygens_on_Hf": 0.45}}, "Si_O_Si_bridges": 43, "oxygens_on_one_Si": 10, "O_O_bonds": 0}, "structure_from_the_learned_potentials": {"cell_angstrom": [10.5, 10.5, 29.0], "elements": "Si O Si Si Si O O O O Si O O Si O O O O O Si O O Si O O Si Si O Si O Si O O O O Si O O Si O Si O O O Si Si O Si Si Si O Si O O O Si O O O O O O O O Si O O O O O Si O O O Hf Hf Hf Hf Hf Hf O Hf O Hf O O O O O Hf Hf O O O O Hf O O O Hf O O O O O Hf O O O O Hf Hf Hf Hf O O O O O O O O Hf O Hf O O O Hf O O O O Hf O O O O Hf O Hf O O Hf O O O La O O O La O Lu O La O La O La O O Lu La O", "tags": "11110110001110111110001100100110001001000111100100111100011001000011011112122121111121212221122221111212121121221211221111211221112211222222122211111111111111111111", "positions_angstrom": [[9.49, 8.435, 11.572], [10.059, 10.002, 11.547], [5.95, 7.659, 11.429], [2.312, 7.281, 9.278], [8.864, 7.868, 6.176], [10.159, 2.053, 11.694], [1.652, 5.962, 9.968], [5.533, 2.681, 6.513], [7.373, 4.471, 5.873], [2.384, 2.802, 8.729], [10.329, 7.094, 11.288], [9.246, 3.896, 10.089], [5.396, 3.608, 10.812], [10.433, 10.126, 8.404], [6.359, 9.055, 12.272], [8.826, 1.145, 9.644], [8.561, 8.472, 10.236], [3.172, 1.563, 9.502], [7.726, 7.515, 9.216], [9.747, 3.645, 5.224], [7.304, 3.575, 8.317], [9.928, 2.061, 5.604], [6.661, 3.58, 11.804], [9.112, 8.3, 13.136], [4.35, 5.27, 8.633], [6.373, 3.944, 7.024], [2.41, 8.423, 10.42], [0.784, 9.171, 7.392], [3.167, 4.187, 8.514], [1.047, 6.069, 11.47], [8.211, 3.501, 16.721], [6.188, 0.344, 5.494], [8.029, 0.079, 7.34], [1.421, 7.861, 8.078], [0.052, 3.395, 10.846], [2.064, 2.247, 7.266], [4.922, 0.519, 7.847], [6.182, 0.133, 11.937], [10.311, 8.581, 6.255], [8.949, 4.845, 6.006], [3.718, 6.763, 8.713], [2.072, 6.781, 12.504], [6.836, 6.601, 12.213], [8.498, 4.552, 8.854], [4.746, 1.133, 9.354], [1.906, 10.106, 6.709], [2.13, 1.106, 6.132], [9.173, 0.839, 11.193], [5.07, 1.144, 6.347], [5.334, 5.141, 7.365], [2.92, 8.127, 11.969], [4.391, 7.498, 11.759], [5.515, 2.516, 9.594], [7.954, 5.943, 9.417], [7.746, 10.481, 5.734], [3.649, 1.097, 5.549], [9.071, 6.394, 5.501], [5.135, 5.011, 10.028], [4.227, 3.193, 11.869], [9.815, 1.931, 7.234], [0.899, 1.515, 5.134], [5.387, 0.885, 13.126], [9.45, 4.824, 7.563], [9.256, 0.728, 8.172], [8.181, 7.773, 7.661], [7.981, 8.925, 5.294], [0.615, 4.544, 11.869], [7.718, 0.727, 11.897], [8.751, 1.072, 5.017], [8.498, 2.467, 15.433], [6.222, 7.797, 9.803], [1.127, 3.016, 9.708], [1.767, 6.361, 20.37], [7.03, 9.153, 23.554], [1.663, 2.354, 18.494], [8.78, 6.569, 22.455], [5.277, 1.317, 22.452], [6.765, 5.122, 16.417], [5.278, 6.566, 22.456], [8.789, 1.085, 16.312], [5.196, 7.582, 18.29], [0.119, 6.291, 18.156], [5.691, 3.061, 13.518], [5.363, 1.058, 20.316], [1.776, 10.448, 23.923], [7.37, 3.304, 19.233], [0.033, 5.16, 21.976], [3.556, 6.216, 18.173], [0.029, 9.156, 23.555], [1.778, 6.567, 22.459], [0.025, 10.41, 21.971], [9.716, 3.086, 14.655], [6.854, 1.023, 18.17], [3.526, 10.405, 21.968], [0.029, 3.903, 23.557], [7.029, 2.43, 22.165], [1.776, 2.754, 23.98], [5.197, 9.051, 19.966], [6.922, 5.082, 19.934], [5.363, 3.77, 17.204], [7.024, 6.145, 18.258], [8.78, 8.004, 23.982], [8.753, 1.127, 20.214], [5.278, 10.446, 23.925], [6.939, 10.11, 19.761], [0.029, 7.686, 22.164], [3.73, 8.944, 17.875], [5.511, 6.773, 16.347], [8.776, 10.446, 23.929], [3.462, 5.24, 19.906], [8.78, 1.318, 22.454], [3.529, 9.153, 23.553], [0.153, 5.186, 19.807], [1.778, 8.007, 23.983], [10.194, 3.524, 18.659], [0.24, 8.754, 16.672], [7.03, 10.403, 21.969], [3.528, 7.679, 22.167], [5.275, 6.424, 20.244], [8.85, 9.144, 19.572], [3.569, 1.398, 18.402], [5.4, 2.443, 18.744], [0.028, 2.438, 22.162], [0.06, 10.224, 19.881], [1.781, 1.055, 20.317], [7.029, 7.68, 22.166], [8.775, 5.196, 23.926], [3.469, 10.172, 19.659], [1.932, 3.446, 16.886], [1.669, 9.107, 19.466], [5.278, 2.754, 23.979], [3.524, 5.153, 21.973], [8.776, 2.07, 18.339], [6.706, 8.976, 17.946], [7.026, 5.154, 21.971], [3.527, 2.43, 22.165], [5.276, 5.195, 23.929], [3.527, 3.902, 23.556], [8.78, 2.754, 23.982], [1.776, 1.319, 22.451], [5.012, 3.907, 19.999], [5.279, 8.005, 23.979], [7.028, 3.902, 23.554], [1.778, 5.197, 23.936], [7.104, 2.081, 14.713], [1.814, 6.226, 15.899], [3.62, 4.826, 15.788], [7.802, 8.992, 15.391], [0.112, 0.984, 18.284], [8.434, 6.126, 15.681], [6.445, 10.492, 15.98], [2.748, 9.421, 12.854], [1.836, 7.649, 17.584], [1.974, 3.881, 19.748], [2.793, 1.305, 12.992], [3.934, 2.9, 14.471], [0.076, 4.761, 16.092], [6.048, 4.764, 14.592], [10.308, 9.987, 14.802], [1.364, 0.865, 14.509], [5.289, 0.164, 10.546], [7.533, 7.272, 14.052], [8.773, 7.849, 17.509], [8.792, 5.915, 20.321]]}, "structure_after_r2SCAN": {"cell_angstrom": [10.5, 10.5, 29.0], "elements": "Si O Si Si Si O O O O Si O O Si O O O O O Si O O Si O O Si Si O Si O Si O O O O Si O O Si O Si O O O Si Si O Si Si Si O Si O O O Si O O O O O O O O Si O O O O O Si O O O Hf Hf Hf Hf Hf Hf O Hf O Hf O O O O O Hf Hf O O O O Hf O O O Hf O O O O O Hf O O O O Hf Hf Hf Hf O O O O O O O O Hf O Hf O O O Hf O O O O Hf O O O O Hf O Hf O O Hf O O O La O O O La O Lu O La O La O La O O Lu La O", "tags": "11110110001110111110001100100110001001000111100100111100011001000011011112122121111121212221122221111212121121221211221111211221112211222222122211111111111111111111", "positions_angstrom": [[9.496, 8.485, 11.607], [10.073, 10.043, 11.498], [5.964, 7.62, 11.32], [2.306, 7.278, 9.276], [8.864, 7.868, 6.176], [10.114, 2.07, 11.691], [1.564, 5.997, 9.959], [5.533, 2.681, 6.513], [7.373, 4.471, 5.873], [2.384, 2.802, 8.729], [10.351, 7.133, 11.506], [9.241, 3.9, 10.082], [5.327, 3.594, 10.776], [10.433, 10.126, 8.404], [6.252, 9.022, 12.237], [8.791, 1.152, 9.636], [8.624, 8.437, 10.235], [3.154, 1.542, 9.491], [7.761, 7.516, 9.206], [9.747, 3.645, 5.224], [7.304, 3.575, 8.317], [9.928, 2.061, 5.604], [6.51, 3.526, 11.854], [9.001, 8.491, 13.148], [4.35, 5.27, 8.633], [6.373, 3.944, 7.024], [2.431, 8.394, 10.447], [0.784, 9.171, 7.392], [3.167, 4.187, 8.514], [1.048, 6.069, 11.496], [7.705, 3.704, 16.652], [6.188, 0.344, 5.494], [8.029, 0.079, 7.34], [1.421, 7.861, 8.078], [0.039, 3.404, 10.841], [2.064, 2.247, 7.266], [4.922, 0.519, 7.847], [6.118, 0.121, 11.925], [10.311, 8.581, 6.255], [8.949, 4.845, 6.006], [3.718, 6.763, 8.713], [2.158, 6.697, 12.496], [6.937, 6.627, 12.079], [8.492, 4.554, 8.848], [4.73, 1.131, 9.34], [1.906, 10.106, 6.709], [2.13, 1.106, 6.132], [9.132, 0.851, 11.184], [5.07, 1.144, 6.347], [5.334, 5.141, 7.365], [3.022, 8.026, 11.954], [4.432, 7.311, 11.636], [5.494, 2.517, 9.556], [7.954, 5.944, 9.413], [7.746, 10.481, 5.734], [3.649, 1.097, 5.549], [9.071, 6.394, 5.501], [5.156, 5.016, 10.009], [4.052, 3.199, 11.718], [9.815, 1.931, 7.234], [0.899, 1.515, 5.134], [5.261, 0.87, 13.067], [9.45, 4.824, 7.563], [9.256, 0.728, 8.172], [8.181, 7.773, 7.661], [7.981, 8.925, 5.294], [0.6, 4.545, 11.873], [7.684, 0.673, 11.912], [8.751, 1.072, 5.017], [8.009, 2.597, 15.457], [6.249, 7.85, 9.72], [1.128, 3.006, 9.722], [1.249, 6.522, 20.289], [6.51, 9.301, 23.461], [1.156, 2.51, 18.404], [8.26, 6.717, 22.362], [4.757, 1.466, 22.36], [6.217, 5.317, 16.288], [4.757, 6.715, 22.364], [8.304, 1.254, 16.37], [4.666, 7.727, 18.194], [-0.366, 6.467, 18.058], [5.314, 3.114, 13.463], [4.833, 1.219, 20.228], [1.256, 10.596, 23.831], [6.844, 3.476, 19.167], [-0.488, 5.309, 21.883], [3.031, 6.385, 18.088], [-0.491, 9.304, 23.462], [1.257, 6.716, 22.367], [-0.495, 10.558, 21.878], [9.272, 3.08, 14.645], [6.318, 1.196, 18.091], [3.006, 10.553, 21.876], [-0.492, 4.052, 23.464], [6.509, 2.578, 22.072], [1.256, 2.902, 23.888], [4.68, 9.212, 19.877], [6.398, 5.26, 19.837], [4.832, 3.934, 17.102], [6.49, 6.307, 18.152], [8.259, 8.153, 23.889], [8.234, 1.296, 20.149], [4.757, 10.594, 23.833], [6.411, 10.279, 19.67], [-0.491, 7.834, 22.072], [3.226, 9.118, 17.775], [4.95, 6.911, 16.255], [8.256, 10.595, 23.837], [2.944, 5.413, 19.815], [8.259, 1.466, 22.362], [3.008, 9.302, 23.46], [-0.358, 5.366, 19.711], [1.258, 8.156, 23.891], [9.685, 3.704, 18.576], [-0.275, 8.935, 16.598], [6.51, 10.552, 21.876], [3.007, 7.828, 22.075], [4.755, 6.598, 20.154], [8.332, 9.333, 19.48], [3.058, 1.569, 18.31], [4.883, 2.617, 18.651], [-0.492, 2.586, 22.069], [-0.432, 10.377, 19.79], [1.271, 1.212, 20.233], [6.509, 7.828, 22.073], [8.255, 5.344, 23.834], [2.963, 10.335, 19.554], [1.394, 3.528, 16.744], [1.164, 9.266, 19.366], [4.758, 2.902, 23.886], [3.004, 5.301, 21.88], [8.259, 2.248, 18.312], [6.18, 9.138, 17.85], [6.506, 5.302, 21.878], [3.007, 2.579, 22.073], [4.756, 5.343, 23.836], [3.007, 4.05, 23.464], [8.26, 2.903, 23.89], [1.255, 1.468, 22.358], [4.494, 4.084, 19.899], [4.758, 8.153, 23.887], [6.508, 4.05, 23.462], [1.258, 5.345, 23.843], [6.619, 2.189, 14.766], [1.316, 6.307, 15.787], [3.088, 4.822, 15.603], [7.348, 9.202, 15.287], [-0.388, 1.158, 18.225], [7.927, 6.298, 15.604], [5.862, 10.603, 15.886], [3.03, 9.31, 12.859], [1.348, 7.803, 17.421], [1.473, 4.06, 19.617], [2.609, 1.139, 12.799], [3.529, 2.804, 14.308], [-0.457, 4.914, 16.04], [5.478, 4.844, 14.497], [9.828, 10.324, 14.834], [1.172, 0.685, 14.304], [5.285, 0.151, 10.508], [7.326, 7.519, 13.92], [8.263, 8.015, 17.447], [8.274, 6.096, 20.217]]}, "run_times": ["melt and quench of 2 cells with the learned potential PET-MAD, 64 runs (164 atoms): 2,238 to 6,788 s each on 4 vCPUs (AMD EPYC, Intel Xeon).", "r²SCAN relaxation, 128 runs (164 atoms): 142 to 1,430 s each on 16 vCPUs (AMD EPYC, Intel Xeon).", "HSE06 single point, 4 runs (164 atoms): 454 to 847 s each on 16 vCPUs (AMD EPYC, Intel Xeon)."]}